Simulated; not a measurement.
{"formula": "Sn2SeS", "space_group": "P2_1/m", "property": "one free layer's structure and bands, and the energy to peel it off the crystal", "method": {"name": "r²SCAN+rVV10, with HSE06 for the gap that is marked so", "program": "dft", "known_error": "In our tests its exfoliation energies lay within the wide scatter of measurements for three crystals and 35% under the one measurement for a fourth, the gaps of 11 monolayers were on average a fifth narrower than tunnelling spectra give on a substrate (which itself narrows them), and the ionisation energies of three dichalcogenides were within 0.15 eV of the usual values on a substrate, so that with the narrow gaps their affinities came out 0.4 to 0.6 eV too large, while wide-gap BN's ionisation energy was 1.5 eV too small. Those tests were all without HSE06."}, "notes": ["X lies along the layer's a, and Y along its b.", "The layer is polar, so its ionisation energies and affinities are for its lower face and then its upper one, by the heights in its structure.", "The layer's other figures leave out spin–orbit coupling.", "The layer was relaxed with about 14 Å of vacuum between its images, keeping its symmetry, and wasn't tested for distortions or unstable vibrations. Its cell is converged to about 0.3% by its stress, with any steps made between relaxations in fixed cells.", "The space group and the ground state are the bulk crystal's, as are the sizes of the errors in the later notes, though their warnings about the method hold for the layer too."], "caution": "Some of these results are doubtful; see the notes after them.", "values": {"exfoliation_energy_meV_per_Å2": 32.2, "exfoliation_energy_meV_per_atom": 148, "layer_band_gap_eV": 1.57, "layer_gap_is_direct": false, "layer_least_direct_gap_eV": 1.83, "layer_valence_top_at": "a point 0.8 of the way from Γ to Y", "layer_conduction_bottom_at": "a point 0.8 of the way from Γ to X", "layer_band_gap_hse06_eV": 1.83, "layer_band_gap_with_spin_orbit_eV": 1.46, "layer_ionisation_energy_eV": [4.78, 4.77], "layer_electron_affinity_eV": [3.21, 3.2], "layer_step_in_vacuum_level_eV": 0.01, "layer_magnetic_order": "none", "layer_thickness_between_outermost_nuclei_Å": 2.94, "layer_strain_when_freed_percent": {"least": -1.7, "greatest": 0.4}, "layer_spacing_in_the_crystal_Å": 5.65, "shortest_contact_between_layers_Å": 3.29}, "structure": {"free_layer": {"layer_group_in_its_standard_setting": "pm11", "cell": {"a": 4.057, "b": 4.458, "gamma": 90.0}, "columns": ["element", "x", "y", "height_Å"], "atoms": [["Sn", 0.0, 0.2138, -1.472], ["Sn", 0.5, 0.6763, 1.472], ["Se", 0.5, 0.7893, -1.171], ["S", 0.0, 0.2931, 1.073]], "relaxed_in": "r²SCAN+rVV10"}, "bulk_crystal": {"cell": {"a": 4.536, "b": 4.039, "c": 11.308, "beta": 90.18}, "sites": [["Sn", "2e", 0.1095, 0.25, 0.3748], ["Sn", "2e", 0.3598, 0.25, 0.8895], ["Se", "2e", 0.4822, 0.25, 0.6506], ["S", "2e", 0.011, 0.25, 0.1445]], "relaxed_in": "r²SCAN+rVV10", "starting_structure": "a calculated one from the Open Quantum Materials Database"}}, "ground_state": {"method": "r²SCAN+rVV10", "program": "dft", "energy_above_hull_meV_per_atom": 4, "magnetic_order": "none"}, "notes_on_the_results": {"notes": ["Where the edges lie is less sure than the gap, since other valleys may come close.", "In HSE06, by the DFT code, at the same positions and without spin–orbit coupling or a dipole correction, the layer's gap is 1.83 eV, indirect by 0.27 eV. The crystal's gap in HSE06 is 0.94 eV.", "In the DFT code's r²SCAN+rVV10, with no dipole correction, the layer's gap is 1.46 eV with spin–orbit coupling and 1.57 eV without.", "The shortest contact between the crystal's layers is Sn–S, which may be partly a chemical bond, unlike those in the van der Waals crystals of our tests.", "The remaining notes are on the crystal's structure and ground state.", "At its size, the gap in r²SCAN+rVV10 is typically 20 to 40% too narrow, by our tests, and can be under half the real one."]}, "run_times": {"this_property": ["r²SCAN+rVV10 single point, 13 runs: from 8 s (4 atoms, 24 k-points, cell with vacuum) to 25 s (8 atoms, 224 k-points) on 4 vCPUs (AMD EPYC), summing to 4.0 min.", "r²SCAN+rVV10 single point, 2 runs (8 atoms, 224 k-points): 8 to 11 s each on 16 vCPUs (AMD EPYC).", "r²SCAN+rVV10 relaxation in a fixed cell, 4 runs (4 atoms, 56 k-points, cell with vacuum): from 18 s to 21 s (both of those: 5 steps) on 4 vCPUs (AMD EPYC), summing to 80 s.", "r²SCAN+rVV10 single point with band energies, 8 runs (4 atoms, 30 k-points, cell with vacuum): from 14 s (bands at 43 k-points) to 20 s (bands at 67 k-points) on 4 vCPUs (AMD EPYC), summing to 2.2 min.", "HSE06 single point with band energies, 2 runs: 24 s (4 atoms, 36 k-points, bands at 7 k-points) and 34 s (8 atoms, 72 k-points, bands at 6 k-points) on 16 vCPUs (AMD EPYC).", "r²SCAN+rVV10+SOC single point with band energies, 2 runs (4 atoms, 24 k-points, cell with vacuum): 8 s (with a search for the band edges over many further k-points) and 10 s (bands at 14 k-points) on 16 vCPUs (AMD EPYC).", "Together these used 56 vCPU-minutes."]}}